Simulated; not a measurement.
{"formula": "La4BiNS2", "space_group": "Cmcm", "property": "plasma frequency and Fermi velocity", "method": {"name": "r²SCAN+rVV10", "program": "The DFT code and BoltzTraP2 26.3.1", "known_error": "In our tests on 28 metals, its plasma frequencies missed the measured ones by 13% in the median and were mostly too high, most of all in the magnets Fe and FeSn, at 1.7 and 2.6 times the measured."}, "notes": ["BoltzTraP2 interpolated the bands from 114 irreducible k-points. The sums over the Fermi surface are at 300 K, without spin–orbit coupling. The plasma frequency is Drude's, unscreened. All electrons are taken to have one mean free path λ, which isn't calculated. Correlations that make electrons heavier are left out."], "structure": {"cell": {"a": 4.251, "b": 14.237, "c": 14.487}, "sites": [["La", "4a", 0, 0, 0], ["La", "4c", 0, 0.4234, 0.25], ["La", "8f", 0, 0.26, 0.6238], ["Bi", "4c", 0, 0.1049, 0.25], ["N", "4c", 0, 0.8366, 0.25], ["S", "8f", 0, 0.3692, 0.0547]], "relaxed_in": "r²SCAN+rVV10", "starting_structure": "a calculated one from the Alexandria database"}, "values": {"plasma_frequency_eV": 2.06, "rms_fermi_velocity_1e5_m_per_s": 3.18, "resistivity_times_mean_free_path_1e-16_ohm_m2": 38.1, "lowest_plasma_frequency_eV": 1.27, "highest_plasma_frequency_eV": 2.43, "resistivity_times_mean_free_path_along_best_axis_1e-16_ohm_m2": 27.5, "resistivity_times_mean_free_path_along_worst_axis_1e-16_ohm_m2": 96.1}, "ground_state": {"method": "r²SCAN+rVV10", "program": "dft", "energy_above_hull_meV_per_atom": 86, "magnetic_order": "none"}, "notes_on_the_results": {"notes": ["The plasma frequency is 2.43 eV along b, 2.29 along a and 1.27 along c, with a root mean square of 2.06. On their own k-mesh, these sums have 0.44 states per eV and atom at the Fermi level.", "The resistivity times λ is 27.5 × 10⁻¹⁶ Ω m² along b, 31.1 along a and 96.1 along c, with a harmonic mean of 38.1."]}, "run_times": {"this_property": ["r²SCAN+rVV10 single point with band energies, 3 runs (16 atoms, 96 k-points): from 16 s (bands at 50 k-points) to 55 s (bands at 320 k-points) on 16 vCPUs, summing to 1.9 min.", "BoltzTraP2, band interpolation and Boltzmann transport, 2 runs (16 atoms, 7 bands): 2 s (50 irreducible k-points) and 3 s (114 irreducible k-points) on 4 vCPUs (AMD EPYC).", "Together these used 30 vCPU-minutes."]}}